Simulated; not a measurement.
{"material": "Bi(0001) on C(001) (diamond structure)", "family": "metal films on covalent crystals", "design": {"metal": "Bi(0001)", "substrate": "diamond(001)"}, "interface": "Bi(0001) on C(001) (diamond structure)", "metal_structure": "α-arsenic", "model": "A clean film on a clean face, at 0 K. It is strained to a common cell with at least six of its atoms to a layer, and never to a smaller one or a multiple of that, even where the two lattices match, so it usually meets the face at many different sites. The work of adhesion is the work to part them, or twice the metal's surface energy if that is less. The contact angle follows from it by the Young–Dupré equation.", "method": "r²SCAN+rVV10 with PAW at 450 eV, in the DFT code. The learned potential PET-MAD searched for the face's reconstruction and the film's placing, and DFT relaxed the lowest that it found, with the ceramic's lower half held and the film's outer layers rigid. There is no dipole correction. Each material's crystal and surface energy, and an insulator's band edges, were calculated once beforehand, and aren't among this design's timed runs.", "check_against_measurements": {"summary": "This method failed its check. The work of adhesion was compared with published wetting, mostly read at second hand. Nearly all is of liquid drops, whose works were divided by 0.78, the median ratio of the liquids' measured tensions to the calculated surface energies. On 27 pairs, changes were 0.65 J/m² off, where 0.45 was allowed and predicting none gives 0.61, and the values were 0.7 J/m² too high on average, perhaps because the measured faces were oxidised. Changes of metal on one crystal were 0.44 off, against 0.70, and changes of crystal 0.92, against 0.36. The angle was not scored, and the height and the barrier are unchecked. Only six of the listed crystals were compared, and no film of Sb, Bi or a compound.", "properties": {}}, "warnings": ["There is no spin–orbit coupling, which weakens the bonds of metallic bismuth, and lowers the conduction edge of a compound of lead or bismuth."], "caution": "Some of these results are doubtful; see the notes after them.", "work_of_adhesion_J_per_m2": 0.62, "work_to_part_J_per_m2": 0.83, "work_to_part_before_sides_relax_J_per_m2": 2.12, "work_to_part_by_PET_MAD_J_per_m2": 0.29, "given_back_as_sides_relax_J_per_m2": {"film": 0.65, "ceramic": 0.64}, "contact_angle_degrees": 0, "metal_surface_energy_J_per_m2": 0.31, "ceramic_surface_energy_mean_of_both_faces_J_per_m2": 5.57, "first_layer_above_highest_ceramic_atom_angstrom": 2.14, "first_layer_to_nearest_ceramic_atom": {"Bi–C": {"least_angstrom": 2.32, "mean_angstrom": 2.52, "film_atoms": 6, "film_atoms_near_the_least": 5, "near_means_within_angstrom": 0.35}}, "in_the_top_angstrom_of_a_cell_of_the_bare_face": "4 C", "area_angstrom2": 101.3, "film_principal_strains": [0.0232, -0.0679], "angle_as_laid_between_film_shortest_in_plane_bond_and_face_shortest_repeat_degrees": 21.8, "k_mesh": [3, 2, 1], "electron_barrier_with_HSE06_edges_eV": 3.83, "ceramic_HSE06_gap_on_its_mesh_eV": 5.34, "barrier_range_over_the_middle_atoms_eV": 0.49, "barrier_definition": "The bulk's HSE06 conduction edge, lined up on the electrostatic potential at the slab's middle atoms, less the slab's r²SCAN+rVV10 Fermi level. The range is the span of those atoms' line-ups. That span is between single sites of a thin, relaxed slab, and isn't the mean's error. In 173 test designs the innermost atoms alone moved the mean by at most about 0.25 eV.", "bulk_HSE06_and_r2SCAN_edges_seconds_on_16_CPUs": 7, "crystals": ["Bi is indexed in R-3m, with a = 4.521 Å, c = 12.034 Å, as DFT relaxed it. It started from the Crystallography Open Database's entry 9009658, which PET-MAD relaxed first."], "structure_relaxed_by_PET_MAD": {"cell_angstrom": [[5.032, 7.548, 0.0], [-10.064, 5.032, 0.0], [0.0, 0.0, 31.336]], "elements": ["C", "C", "C", "C", "C", "C", "C", "C", "C", "C", "C", "C", "C", "C", "C", "C", "C", "C", "C", "C", "C", "C", "C", "C", "C", "C", "C", "C", "C", "C", "C", "C", "C", "C", "C", "C", "C", "C", "C", "C", "C", "C", "C", "C", "C", "C", "C", "C", "C", "C", "C", "C", "C", "C", "C", "C", "C", "C", "C", "C", "C", "C", "C", "C", "C", "C", "C", "C", "C", "C", "C", "C", "C", "C", "C", "C", "C", "C", "C", "C", "C", "C", "C", "C", "C", "C", "C", "C", "C", "C", "C", "C", "C", "C", "C", "C", "C", "C", "C", "C", "C", "C", "C", "C", "C", "C", "C", "C", "C", "C", "C", "C", "C", "C", "C", "C", "C", "C", "C", "C", "C", "C", "C", "C", "C", "C", "C", "C", "C", "C", "C", "C", "C", "C", "C", "C", "C", "C", "C", "C", "C", "C", "C", "C", "C", "C", "C", "C", "C", "C", "C", "C", "C", "C", "C", "C", "C", "C", "C", "C", "Bi", "Bi", "Bi", "Bi", "Bi", "Bi", "Bi", "Bi", "Bi", "Bi", "Bi", "Bi", "Bi", "Bi", "Bi", "Bi", "Bi", "Bi", "Bi", "Bi", "Bi", "Bi", "Bi", "Bi", "Bi", "Bi", "Bi", "Bi", "Bi", "Bi", "Bi", "Bi", "Bi", "Bi", "Bi", "Bi"], "positions_angstrom": [[-4.344, 3.776, 5.5], [-4.344, 6.292, 5.5], [-4.344, 8.807, 5.5], [-4.344, 11.323, 5.5], [0.687, 1.26, 5.5], [0.687, 3.776, 5.5], [0.687, 6.292, 5.5], [0.687, 8.807, 5.5], [-0.688, 3.776, 5.5], [-0.688, 6.292, 5.5], [-0.688, 8.808, 5.5], [-5.72, 3.776, 5.5], [-5.72, 6.292, 5.5], [-5.72, 8.808, 5.5], [-5.72, 11.323, 5.5], [-0.688, 1.26, 5.5], [-3.866, 2.517, 6.179], [-3.866, 5.033, 6.179], [-3.866, 7.549, 6.179], [-3.866, 10.065, 6.179], [-8.898, 5.033, 6.179], [1.165, 2.517, 6.179], [1.165, 5.033, 6.179], [1.165, 7.549, 6.179], [-1.166, 2.518, 6.179], [-1.166, 5.034, 6.179], [-1.166, 7.549, 6.179], [-1.166, 10.065, 6.179], [-6.198, 5.034, 6.179], [-6.198, 7.549, 6.179], [-6.198, 10.065, 6.179], [3.866, 7.549, 6.179], [-5.032, 2.517, 7.237], [-5.032, 5.033, 7.237], [-5.032, 7.549, 7.237], [-5.032, 10.065, 7.237], [-0.0, 0.001, 7.237], [-0.0, 2.517, 7.237], [-0.0, 5.033, 7.237], [-0.0, 7.549, 7.237], [-2.516, 2.517, 6.983], [-2.516, 5.033, 6.983], [-2.516, 7.549, 6.983], [-2.516, 10.065, 6.983], [-7.548, 5.033, 6.983], [-7.548, 7.549, 6.983], [2.516, 5.033, 6.983], [2.516, 7.549, 6.983], [-2.516, 3.775, 7.928], [-2.516, 6.291, 7.928], [-2.516, 8.806, 7.928], [-7.548, 3.775, 7.928], [-7.548, 6.291, 7.928], [2.516, 3.775, 7.928], [2.516, 6.291, 7.928], [-2.516, 1.259, 7.928], [-5.032, 3.775, 8.072], [-5.032, 6.291, 8.072], [-5.032, 8.807, 8.072], [-5.032, 11.323, 8.072], [-0.0, 1.259, 8.072], [-0.0, 3.775, 8.072], [-0.0, 6.291, 8.072], [-0.0, 8.807, 8.072], [-3.774, 3.774, 8.896], [-3.774, 6.29, 8.896], [-3.774, 8.806, 8.896], [-3.774, 11.322, 8.896], [-8.806, 6.29, 8.896], [1.258, 3.774, 8.896], [1.258, 6.29, 8.896], [1.258, 8.806, 8.896], [-1.258, 3.774, 8.896], [-1.258, 6.29, 8.896], [-1.258, 8.806, 8.896], [-6.29, 3.774, 8.896], [-6.29, 6.29, 8.896], [-6.29, 8.806, 8.896], [3.774, 6.29, 8.896], [-1.258, 1.258, 8.896], [-3.753, 2.518, 9.785], [-3.75, 5.031, 9.779], [-3.751, 7.548, 9.785], [-3.75, 10.065, 9.787], [-8.78, 5.03, 9.784], [1.282, 2.518, 9.788], [1.282, 5.031, 9.785], [1.281, 7.544, 9.788], [-1.282, 2.517, 9.784], [-1.283, 5.032, 9.78], [-1.281, 7.547, 9.785], [-1.284, 10.067, 9.786], [-6.316, 5.032, 9.782], [-6.314, 7.548, 9.788], [-6.317, 10.064, 9.785], [3.749, 7.545, 9.786], [-5.037, 2.524, 10.614], [-5.033, 5.033, 10.604], [-5.033, 7.545, 10.615], [-5.036, 10.064, 10.611], [0.002, -0.001, 10.61], [0.0, 2.523, 10.614], [-0.0, 5.032, 10.607], [0.001, 7.543, 10.616], [-2.518, 2.514, 10.736], [-2.517, 5.032, 10.73], [-2.515, 7.55, 10.736], [-2.516, 10.067, 10.746], [-7.547, 5.032, 10.743], [-7.548, 7.548, 10.747], [2.513, 5.031, 10.747], [2.513, 7.544, 10.747], [-2.519, 3.768, 11.657], [-2.516, 6.296, 11.659], [-2.518, 8.808, 11.676], [-7.547, 3.777, 11.686], [-7.542, 6.29, 11.678], [2.511, 3.774, 11.686], [2.51, 6.286, 11.688], [-2.518, 1.256, 11.675], [-0.002, 8.81, 11.44], [-5.037, 3.799, 11.455], [-5.03, 6.269, 11.449], [-5.032, 8.811, 11.444], [-5.031, 11.318, 11.449], [-0.001, 1.258, 11.436], [-0.004, 3.796, 11.456], [-0.002, 6.266, 11.457], [-3.868, 3.784, 12.46], [-3.858, 6.281, 12.465], [-3.869, 8.804, 12.475], [-3.865, 11.324, 12.49], [-8.892, 6.289, 12.484], [1.154, 3.784, 12.497], [1.154, 6.273, 12.503], [1.164, 8.806, 12.486], [-1.176, 3.783, 12.471], [-1.175, 6.28, 12.471], [-1.174, 8.81, 12.485], [-6.2, 3.79, 12.508], [-6.181, 6.274, 12.475], [-6.206, 8.81, 12.496], [3.858, 6.282, 12.497], [-1.165, 1.257, 12.469], [-4.327, 2.519, 13.168], [-4.191, 5.03, 13.266], [-4.326, 7.544, 13.154], [-4.312, 10.058, 13.226], [-9.351, 5.035, 13.169], [0.686, 2.515, 13.15], [0.759, 5.026, 13.308], [0.684, 7.546, 13.166], [-0.721, 2.511, 13.178], [-0.843, 5.033, 13.271], [-0.708, 7.546, 13.156], [-0.705, 10.067, 13.166], [-5.809, 5.041, 13.304], [-5.733, 7.537, 13.181], [-5.755, 10.061, 13.177], [4.321, 7.553, 13.194], [-5.977, 13.457, 15.773], [-13.886, 14.613, 15.724], [-9.857, 14.229, 16.066], [-8.729, 9.894, 15.663], [-11.178, 18.314, 15.566], [-7.593, 17.42, 15.096], [-7.55, 15.271, 17.684], [-6.182, 10.767, 17.214], [-11.856, 16.022, 17.477], [-10.318, 11.712, 17.745], [-3.494, 14.616, 16.977], [-8.31, 19.437, 17.232], [-5.316, 16.907, 20.212], [-3.639, 12.714, 20.212], [-9.509, 17.326, 20.212], [-7.832, 13.133, 20.212], [-6.155, 8.94, 20.212], [-12.025, 13.553, 20.212], [-5.596, 14.252, 21.825], [-13.982, 15.09, 21.825], [-9.789, 14.671, 21.825], [-8.111, 10.478, 21.825], [-11.466, 18.864, 21.825], [-7.273, 18.445, 21.825], [-7.552, 15.789, 24.223], [-5.875, 11.596, 24.223], [-11.746, 16.208, 24.223], [-10.068, 12.015, 24.223], [-3.359, 15.37, 24.223], [-9.23, 19.982, 24.223], [-5.316, 16.907, 25.836], [-3.639, 12.714, 25.836], [-9.509, 17.326, 25.836], [-7.832, 13.133, 25.836], [-6.155, 8.94, 25.836], [-12.025, 13.553, 25.836]]}, "structure_relaxed_by_DFT": {"cell_angstrom": [[5.032, 7.548, 0.0], [-10.064, 5.032, 0.0], [0.0, 0.0, 31.336]], "elements": ["C", "C", "C", "C", "C", "C", "C", "C", "C", "C", "C", "C", "C", "C", "C", "C", "C", "C", "C", "C", "C", "C", "C", "C", "C", "C", "C", "C", "C", "C", "C", "C", "C", "C", "C", "C", "C", "C", "C", "C", "C", "C", "C", "C", "C", "C", "C", "C", "C", "C", "C", "C", "C", "C", "C", "C", "C", "C", "C", "C", "C", "C", "C", "C", "C", "C", "C", "C", "C", "C", "C", "C", "C", "C", "C", "C", "C", "C", "C", "C", "C", "C", "C", "C", "C", "C", "C", "C", "C", "C", "C", "C", "C", "C", "C", "C", "C", "C", "C", "C", "C", "C", "C", "C", "C", "C", "C", "C", "C", "C", "C", "C", "C", "C", "C", "C", "C", "C", "C", "C", "C", "C", "C", "C", "C", "C", "C", "C", "C", "C", "C", "C", "C", "C", "C", "C", "C", "C", "C", "C", "C", "C", "C", "C", "C", "C", "C", "C", "C", "C", "C", "C", "C", "C", "C", "C", "C", "C", "C", "C", "Bi", "Bi", "Bi", "Bi", "Bi", "Bi", "Bi", "Bi", "Bi", "Bi", "Bi", "Bi", "Bi", "Bi", "Bi", "Bi", "Bi", "Bi", "Bi", "Bi", "Bi", "Bi", "Bi", "Bi", "Bi", "Bi", "Bi", "Bi", "Bi", "Bi", "Bi", "Bi", "Bi", "Bi", "Bi", "Bi"], "positions_angstrom": [[-4.344, 3.776, 5.5], [-4.344, 6.292, 5.5], [-4.344, 8.807, 5.5], [-4.344, 11.323, 5.5], [0.687, 1.26, 5.5], [0.687, 3.776, 5.5], [0.687, 6.292, 5.5], [0.687, 8.807, 5.5], [-0.688, 3.776, 5.5], [-0.688, 6.292, 5.5], [-0.688, 8.808, 5.5], [-5.72, 3.776, 5.5], [-5.72, 6.292, 5.5], [-5.72, 8.808, 5.5], [-5.72, 11.323, 5.5], [-0.688, 1.26, 5.5], [-3.866, 2.517, 6.179], [-3.866, 5.033, 6.179], [-3.866, 7.549, 6.179], [-3.866, 10.065, 6.179], [-8.898, 5.033, 6.179], [1.165, 2.517, 6.179], [1.165, 5.033, 6.179], [1.165, 7.549, 6.179], [-1.166, 2.518, 6.179], [-1.166, 5.034, 6.179], [-1.166, 7.549, 6.179], [-1.166, 10.065, 6.179], [-6.198, 5.034, 6.179], [-6.198, 7.549, 6.179], [-6.198, 10.065, 6.179], [3.866, 7.549, 6.179], [-5.032, 2.517, 7.237], [-5.032, 5.033, 7.237], [-5.032, 7.549, 7.237], [-5.032, 10.065, 7.237], [-0.0, 0.001, 7.237], [-0.0, 2.517, 7.237], [-0.0, 5.033, 7.237], [-0.0, 7.549, 7.237], [-2.516, 2.517, 6.983], [-2.516, 5.033, 6.983], [-2.516, 7.549, 6.983], [-2.516, 10.065, 6.983], [-7.548, 5.033, 6.983], [-7.548, 7.549, 6.983], [2.516, 5.033, 6.983], [2.516, 7.549, 6.983], [-2.516, 3.775, 7.928], [-2.516, 6.291, 7.928], [-2.516, 8.806, 7.928], [-7.548, 3.775, 7.928], [-7.548, 6.291, 7.928], [2.516, 3.775, 7.928], [2.516, 6.291, 7.928], [-2.516, 1.259, 7.928], [-5.032, 3.775, 8.072], [-5.032, 6.291, 8.072], [-5.032, 8.807, 8.072], [-5.032, 11.323, 8.072], [-0.0, 1.259, 8.072], [-0.0, 3.775, 8.072], [-0.0, 6.291, 8.072], [-0.0, 8.807, 8.072], [-3.774, 3.774, 8.896], [-3.774, 6.29, 8.896], [-3.774, 8.806, 8.896], [-3.774, 11.322, 8.896], [-8.806, 6.29, 8.896], [1.258, 3.774, 8.896], [1.258, 6.29, 8.896], [1.258, 8.806, 8.896], [-1.258, 3.774, 8.896], [-1.258, 6.29, 8.896], [-1.258, 8.806, 8.896], [-6.29, 3.774, 8.896], [-6.29, 6.29, 8.896], [-6.29, 8.806, 8.896], [3.774, 6.29, 8.896], [-1.258, 1.258, 8.896], [-3.749, 2.516, 9.784], [-3.748, 5.032, 9.778], [-3.75, 7.549, 9.783], [-3.75, 10.068, 9.787], [-8.78, 5.03, 9.782], [1.283, 2.517, 9.787], [1.285, 5.035, 9.785], [1.285, 7.544, 9.788], [-1.282, 2.514, 9.788], [-1.284, 5.033, 9.78], [-1.284, 7.545, 9.785], [-1.285, 10.065, 9.782], [-6.316, 5.032, 9.778], [-6.314, 7.55, 9.785], [-6.315, 10.069, 9.79], [3.749, 7.544, 9.79], [-5.036, 2.523, 10.608], [-5.031, 5.034, 10.597], [-5.032, 7.547, 10.612], [-5.034, 10.075, 10.619], [0.003, -0.006, 10.613], [0.002, 2.514, 10.62], [0.001, 5.032, 10.602], [0.002, 7.539, 10.613], [-2.518, 2.511, 10.746], [-2.519, 5.032, 10.737], [-2.519, 7.548, 10.741], [-2.515, 10.065, 10.742], [-7.547, 5.033, 10.736], [-7.547, 7.554, 10.744], [2.517, 5.037, 10.757], [2.515, 7.544, 10.758], [-2.523, 3.768, 11.666], [-2.522, 6.292, 11.674], [-2.523, 8.805, 11.678], [-7.545, 3.774, 11.674], [-7.541, 6.297, 11.662], [2.511, 3.783, 11.692], [2.52, 6.29, 11.71], [-2.511, 1.252, 11.694], [-0.004, 8.806, 11.431], [-5.039, 3.798, 11.45], [-5.024, 6.271, 11.448], [-5.034, 8.817, 11.442], [-5.023, 11.336, 11.484], [0.006, 1.234, 11.454], [-0.001, 3.793, 11.449], [-0.001, 6.267, 11.463], [-3.88, 3.79, 12.47], [-3.865, 6.275, 12.485], [-3.875, 8.81, 12.465], [-3.842, 11.327, 12.495], [-8.884, 6.28, 12.465], [1.154, 3.791, 12.492], [1.16, 6.271, 12.525], [1.163, 8.805, 12.493], [-1.172, 3.782, 12.456], [-1.183, 6.276, 12.48], [-1.18, 8.808, 12.481], [-6.207, 3.798, 12.483], [-6.187, 6.279, 12.459], [-6.208, 8.821, 12.498], [3.878, 6.299, 12.526], [-1.148, 1.24, 12.492], [-4.352, 2.523, 13.158], [-4.202, 5.032, 13.309], [-4.33, 7.547, 13.171], [-4.272, 10.057, 13.249], [-9.176, 5.036, 13.295], [0.704, 2.517, 13.158], [0.754, 5.022, 13.327], [0.683, 7.546, 13.176], [-0.704, 2.516, 13.159], [-0.861, 5.028, 13.275], [-0.708, 7.546, 13.161], [-0.72, 10.075, 13.153], [-5.863, 5.044, 13.308], [-5.736, 7.544, 13.149], [-5.77, 10.067, 13.232], [4.277, 7.557, 13.337], [-6.723, 12.883, 15.438], [-13.673, 14.355, 15.514], [-9.634, 14.508, 16.233], [-8.825, 9.634, 15.644], [-12.496, 18.094, 15.035], [-7.569, 17.17, 14.97], [-7.559, 15.744, 18.178], [-6.099, 10.311, 16.899], [-11.977, 16.137, 17.348], [-9.99, 11.773, 17.645], [-4.903, 14.554, 17.241], [-7.935, 19.099, 17.215], [-5.315, 17.084, 20.305], [-3.638, 12.89, 20.305], [-9.508, 17.503, 20.305], [-7.831, 13.31, 20.305], [-6.154, 9.117, 20.305], [-12.024, 13.729, 20.305], [-5.594, 14.428, 21.918], [-13.981, 15.267, 21.918], [-9.788, 14.847, 21.918], [-8.11, 10.654, 21.918], [-11.465, 19.04, 21.918], [-7.272, 18.621, 21.918], [-7.551, 15.966, 24.316], [-5.874, 11.772, 24.316], [-11.744, 16.385, 24.316], [-10.067, 12.192, 24.316], [-3.358, 15.546, 24.316], [-9.228, 20.159, 24.316], [-5.315, 17.084, 25.929], [-3.638, 12.89, 25.929], [-9.508, 17.503, 25.929], [-7.831, 13.31, 25.929], [-6.154, 9.117, 25.929], [-12.024, 13.729, 25.929]]}, "work_of_adhesion_is_capped": "The calculated work to part is larger than the metal's own work of cohesion, so the work of adhesion is the latter. The work to part is the interface's, and a margin of under about 0.1 J/m² doesn't settle which would break first.", "notes_on_the_results": {"warnings": ["The first layer's atoms have moved sideways against one another by 0.7 Å in rms, so that layer has turned or rearranged under the rest of the film, and the results are for that structure. In PET-MAD this placing takes 0.29 J/m² to part, against a median of 0.27 for all 16.", "Relaxed from where they part, the two sides would give 1.08 J/m². The work to part is less, since a side lies lower when it's relaxed as it was first made."]}, "run_times": ["search of a film's placings with PET-MAD (196 atoms): 280 s on 16 vCPUs (AMD EPYC).", "r²SCAN+rVV10 relaxation of a slab, 5 runs (36 to 196 atoms): 26 to 2,110 s each on 16 vCPUs (AMD EPYC, Intel Xeon).", "r²SCAN+rVV10 levels of a slab (196 atoms): 92 s on 16 vCPUs (AMD EPYC)."]}